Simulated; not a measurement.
{"series": "Loss of X from Ge(NH2)3X as a radical, in the gas", "what_changes": "the ligand X", "about": "These values are gathered from the members' own records, and the series may have further members that aren't given here. A pair of members is compared in the methods that have both. The methods disagree on it if two put it in opposite orders, each by more than any stated margin, and it's otherwise too close to tell if one is within that margin. Signs are counted likewise. A percentage is null where the mean size is within the margin. Agreement between methods doesn't show that they're right.", "quantities": [{"quantity": "the reaction's enthalpy at 298 K, in kJ/mol", "methods_and_checks": ["Single points, in Gaussian bases, on PBE0-D3(BJ) structures, with shared vibrational and spin–orbit terms. CCSD(T) is in a triple-zeta basis, with MP2's correction to quadruple zeta. A member may never have been made. The check that follows covers only the members that are marked as within it. On 36 measured main-group bond enthalpies (nearly all to H, halogens or alkyls, and none of them to Ga or In), ωB97M-V is off by a mean of 10 kJ/mol (3.1%), and passes the marks that were set beforehand."], "members": [{"member": "GeMe(NH2)3 (X = Me)", "note": "It's within the check.", "ωB97M-V": 324.8, "PBE0-D3(BJ)": 313.5, "r²SCAN-D4": 291.6, "ωB97M(2)": 333.2, "CCSD(T)": 331.2}, {"member": "GeCl(NH2)3 (X = Cl)", "note": "It's within the check.", "ωB97M-V": 414.9, "PBE0-D3(BJ)": 409.2, "r²SCAN-D4": 403.1, "ωB97M(2)": 417.7, "CCSD(T)": 413.6}, {"member": "Ge(NH2)4 (X = NH2, amido)", "ωB97M-V": 367.3, "PBE0-D3(BJ)": 353.7, "r²SCAN-D4": 338.4, "ωB97M(2)": 377.4, "CCSD(T)": 375.2}], "agreement": {"margin": 4.0, "all methods": {"on_each_member's_sign": {"agree": 3, "disagree": 0}, "on_each_pair's_order": {"agree": 3, "disagree": 0}}, "PBE0-D3(BJ) against ωB97M-V": {"on_each_member's_sign": {"agree": 3, "disagree": 0}, "on_each_pair's_order": {"agree": 3, "disagree": 0}, "mean_difference": -10.2, "mean_absolute_difference_as_percent_of_the_mean_size": 2.8, "mean_absolute_difference_in_changes_between_members_as_percent_of_their_mean_size": 8.8}, "r²SCAN-D4 against ωB97M-V": {"on_each_member's_sign": {"agree": 3, "disagree": 0}, "on_each_pair's_order": {"agree": 3, "disagree": 0}, "mean_difference": -24.6, "mean_absolute_difference_as_percent_of_the_mean_size": 6.7, "mean_absolute_difference_in_changes_between_members_as_percent_of_their_mean_size": 23.8}, "ωB97M(2) against ωB97M-V": {"on_each_member's_sign": {"agree": 3, "disagree": 0}, "on_each_pair's_order": {"agree": 3, "disagree": 0}, "mean_difference": 7.1, "mean_absolute_difference_as_percent_of_the_mean_size": 1.9, "mean_absolute_difference_in_changes_between_members_as_percent_of_their_mean_size": 8.1}, "CCSD(T) against ωB97M-V": {"on_each_member's_sign": {"agree": 3, "disagree": 0}, "on_each_pair's_order": {"agree": 3, "disagree": 0}, "mean_difference": 4.33, "mean_absolute_difference_as_percent_of_the_mean_size": 1.4, "mean_absolute_difference_in_changes_between_members_as_percent_of_their_mean_size": 10.2}}}, {"quantity": "the length of the bond that breaks, in Å", "methods_and_checks": ["Relaxed in PBE0-D3(BJ), in the DFT code. On 33 measured gas-phase bond lengths, PBE0-D3(BJ) is off by a mean of 0.009 Å (0.5%), and passes the marks that were set beforehand."], "members": [{"member": "GeMe(NH2)3 (X = Me)", "PBE0-D3(BJ)": 1.938}, {"member": "GeCl(NH2)3 (X = Cl)", "PBE0-D3(BJ)": 2.188}, {"member": "Ge(NH2)4 (X = NH2, amido)", "PBE0-D3(BJ)": 1.826}]}]}